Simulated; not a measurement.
{"formula": "Ba2Pt(OH)8", "space_group": "Pbca", "property": "spin–orbit splittings at the band edges", "method": {"name": "r²SCAN with spin–orbit coupling", "program": "dft", "known_error": "In our tests on 11 semiconductors with no atom heavier than tellurium, r²SCAN's split-off energies were typically 5% under the measured ones (in Carrier and Wei, arXiv:cond-mat/0403409), while its gaps are usually too narrow, and its spin splittings have had only one test against measurement (Sakano et al., arXiv:1205.3005)."}, "notes": ["The bands, and so the gap, were made self-consistent with spin–orbit coupling, with no atom moved.", "The crystal has an inversion, which with time reversal keeps every level twofold, so no band's spins are split.", "The remaining notes are on the crystal's structure and ground state.", "In our tests on compounds of Rh, Ir, Pd, Pt or Au with oxygen or a halogen, the gap in r²SCAN was typically 30 to 50% narrower than HSE06's, which may itself be too wide."], "values": {"r²SCAN_gap_without_the_coupling_eV": 2.96, "r²SCAN_gap_with_the_coupling_eV": 2.93, "valence_top_at": "Γ", "conduction_bottom_at": "Γ", "valence_spin_splitting_meV": 0, "valence_spin_splitting_coefficient_α_eV_Å": 0, "conduction_spin_splitting_meV": 0, "conduction_spin_splitting_coefficient_α_eV_Å": 0}, "structure": {"cell": {"a": 8.633, "b": 8.711, "c": 10.338}, "sites": [["Ba", "8c", 0.2143, 0.2211, 0.2744], ["Pt", "4a", 0, 0, 0], ["O", "8c", 0.0013, 0.7177, 0.4314], ["O", "8c", 0.067, 0.5735, 0.1306], ["O", "8c", 0.0725, 0.5741, 0.674], ["O", "8c", 0.2181, 0.0246, 0.9343], ["H", "8c", 0.0097, 0.5176, 0.7382], ["H", "8c", 0.029, 0.7172, 0.0058], ["H", "8c", 0.0308, 0.0198, 0.5905], ["H", "8c", 0.2162, 0.5421, 0.0105]], "relaxed_in": "r²SCAN", "starting_structure": "a calculated one from the Materials Project"}, "ground_state": {"method": "r²SCAN", "program": "dft", "energy_above_hull_meV_per_atom": 0, "magnetic_order": "none"}, "notes_on_the_results": {"notes": ["Without the coupling, the conduction edge at Γ has three levels within 120 meV. With it, the second pair of levels there lies 50 meV higher than the first, and the third 125 meV higher. The closest fit to one threefold level has a split-off energy of 34 meV. That doesn't count as a value, since unrelated levels can fit so small an energy by chance.", "Without the coupling, the valence edge isn't a threefold level that lies clear of the other bands, so it gets no split-off energy."]}, "run_times": {"this_property": ["r²SCAN+SOC single point with band energies (76 atoms, 3×3×3 k-mesh, with a search for the band edges over many further k-points): 1.9 min on 16 vCPUs (Intel Xeon)."]}}